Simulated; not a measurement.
{"film": "amorphous In–Ga–Zn oxide (In:Ga:Zn = 1:3:6)", "defect": "a doubly ionised oxygen vacancy", "series": "Oxygen vacancies in whole cells of amorphous In–Ga–Zn oxides, from film to film", "method": "Plane-wave PAW DFT in our DFT code, at the one k-point (¼, ¼, ¼) and at the film's own fixed lattice. r²SCAN found the structures, with the middle of a smooth cutoff at 330 eV in the searches and then at 540 eV. HSE06, DD-PBE0 and HISS are single points at those structures, at 510 eV. DD-PBE0 has 1/ε∞ = 0.288 of exact exchange, by the film's calculated ε∞, and HISS is a double range-separated hybrid. An even number of electrons was relaxed without spin, and then tested for a lower magnetic state in r²SCAN, but not in the hybrids. \"HSE06, relaxed\" has each structure converged again in HSE06. The search alone was at the k-point (½, ½, ½). A site is named by the metals about its O in the perfect film. A vacancy's site is the O's place that is left over when all O are matched to those by the least movement. The vacancy was relaxed at every O, and again with each near O halfway into it. Further starts came from a learned potential, which relaxed nine hard shakes at every O, and annealed the 16 lowest sites for 16 ps at up to 900 K. The neutral vacancy was relaxed at every O and about the lowest ionised forms, with metals drawn together, but had no anneal of its own, which may raise the level. A neutral form counts only if it keeps its electrons, though one that gives them to the conduction band may lie lower. A minimum or a hop wasn't kept if its atoms that move over 0.5 Å (16 or more, for a neutral form) form a chain across the cell, and so join their own images. A glass can relax for good when it's disturbed. So at low or limiting minima the defect was undone and the film relaxed, and any gain of over 0.05 eV was added back there, and at each minimum that is nearer to that film than to the first. That test can miss a gain, so a low site may still owe some of its depth to one. It can also find a gain that a form hadn't taken, which puts that form too high. A vacancy's O was put back in its own place and in other holes, 24 of them for the lowest sites. A minimum's chain across the cell was counted from the first film. But once the search had ended, up to two refused minima of charge +2 were tested further, if they lay over 0.05 eV under the lowest and had no chain as counted from a film that had relaxed for good. Each was kept if it stayed that low after more tests for a gain, and also after allowing for its change against plain vacancies in a cell four times as large. A gain that those tests found was also added back at any kept minimum that is nearer to its film than to every earlier one. The table's energies are r²SCAN single points at 540 eV on the search's structures. An O's lowest minimum may also be one that the search for hops came upon, and the low sites were searched hardest. The cell's lowest were relaxed again at 540 eV. A linear fit of ours, of the hybrids' energies to interatomic distances, then picked any further minima of charge +2 that a hybrid might put under the lowest, and up to three of those were converged too. One was passed over if it lay in another relaxed film, or if its own or a neighbour's undoing showed a gain in r²SCAN, or by that fit one of over half its depth in a hybrid. No value is the fit's. A formation energy has the Fermi level at the same method's conduction edge, with the atoms at rest, counts O from ½O₂ and H from ½H₂, and has Kumagai and Oba's correction for a charge's images, as the mean over the cell's converged structures at that charge. The level is the Fermi level at which the lowest forms that were found at the two charges tie, wherever they lie in the cell. It's counted from that edge, so one in the gap is negative. Lengths, charges and harmonic wavenumbers are r²SCAN's. In, Ga and Zn count as bonded to O within 2.65, 2.35 and 2.5 Å, and to H within 2.45, 2.2 and 2.25. A bond to O is broken or made if it passes that by 0.15 Å on both sides.", "film's_making": "The film is modelled by 8 cubic, periodic and stoichiometric cells of 154 atoms, with no surface and no hydrogen of their own. A learned potential cooled each from a melt, at 10 K/ps from 1,900 to 700 K, at no pressure. r²SCAN relaxed the cells to zero pressure, though a cube keeps a shear stress of about 1 GPa, and aged them: it put a vacancy (neutral, and +2) or a proton at each O, or a hydride beside each metal atom, relaxed, undid that and relaxed again, and kept any form that was over 0.04 eV lower with no O–O or metal–metal bond. A wider search can still find lower ones. A sputtered or ALD film isn't made so, and its structure may differ.", "known_errors": "In six cells of different compositions, r²SCAN's search for the ionised vacancy went on with more starts at every O, about 65% more hops and a longer anneal at 1,000 K, which lowered the lowest site in two, by 0.05 and 0.15 eV (2 and 10% of the long-range barrier). None of those cells was of lowered density. A minimum that is nearer to several relaxed films than to the first takes the greatest of their gains, which may be too much. At the search's own sites every method takes r²SCAN's gain, which the lowest has in about a third of the cells. Some of a site's depth in a hybrid may be a gain of the film's that r²SCAN lacks. The remaining tests were of defects at single sites in such films. Forms in five compositions were relaxed again in cells eight times as large, in r²SCAN at the lower cutoff and with no new search. Some bare vacancies then gave their electrons to the band, and fell by 0.4 to 1.5 eV (30% of r²SCAN's gap or more), so the small cell can hold forms that a film wouldn't. They were all three neutral ones whose filled level lay within 0.3 eV of the conduction edge, three of 13 from there to 0.7, and seven of nine at +1 within 0.6, but none of 13 deeper forms. With electrons kept at the defect, 39 levels moved by 0.05 eV (root mean square; 4% of that gap), and 81 formation energies by 0.06, but 20 others, in which more than five atoms move over 0.5 Å, by 0.18 (15%). At the same structures, 16 r²SCAN levels differed in VASP by 0.04 eV, and 40 formation energies by 0.07 (root mean squares; 3 and 5% of the gap). From each method's conduction edge, 29 levels lay on average 0.57 eV higher in r²SCAN than in the RPA with G₀W₀'s edge, and 0.40 higher in HSE06 (19 and 14% of G₀W₀'s gap). DD-PBE0's and HISS's differed from the RPA's by 2 and 5% of it (root mean squares), though their gaps are 17% wider.", "lab_check": "We found no measured thermodynamic level or formation energy of this defect in an amorphous film, so those and their trends with composition are unchecked. In crystalline ZnO, each method makes the vacancy deep, with no stable +1 charge, as is observed. Its filled level's depth there was 32% (1.0 eV) less than its absorption peak's energy in HSE06, which misses our bar of 0.8 eV, and 9 to 11% less in DD-PBE0 and HISS. With no bar set, 53 neutral vacancies' filled levels in amorphous InGaZnO₄ were compared with the mean optical depths of states in two sorts of transistor, which were put down to vacancies only by comparison with DFT. On average HSE06's were 17 and 31% too shallow, DD-PBE0's 36 and 13% too deep, and HISS's within 15%. HSE06's gap of amorphous InGaZnO₄ is 21% under measured ones, and DD-PBE0's and HISS's are 8 to 9% over.", "cell": {"name": "cell 7", "atoms": "In7 Ga21 Zn42 O84", "side_Å": 12.59, "film's_density_g/cm³": 5.44, "defects_per_cm³": "5e+20"}, "table_in_r²SCAN": {"columns": "the O that was taken out and its metals; after a plain relaxation, the O whose place is vacant, the furthest move of an atom in Å and the energy; and the energy of the lowest minimum that was found with the first O's place vacant. Energies are in eV, over the table's lowest.", "rows": ["70 GaZn3 70 1.6 1.79 1.61", "71 GaZn2 71 0.9 1.86 1.64", "72 InGaZn 72 0.7 2.61 2.61", "73 Zn4 73 1.1 1.67 1.52", "74 In3Zn 74 0.6 1.19 1.14", "75 InGaZn 97 2.5 0.63 1.55", "76 Ga2Zn 76 1.3 1.84 1.84", "77 Ga2Zn2 112 2.4 0.36 none", "78 Zn5 78 0.7 0.96 0.01", "79 GaZn3 79 1.0 1.58 1.42", "80 GaZn3 112 2.7 0.31 none", "81 GaZn2 81 0.7 2.66 2.59", "82 Zn3 82 1.0 1.19 0.46", "83 GaZn2 83 1.2 1.77 1.62", "84 Ga2Zn 84 0.9 2.31 2.31", "85 GaZn3 85 0.7 1.79 1.23", "86 InGaZn2 86 0.7 2.50 2.50", "87 InZn2 87 0.8 1.59 1.08", "88 In3Zn 88 0.6 1.67 1.58", "89 InGaZn2 89 0.7 2.61 2.61", "90 Ga2Zn 90 0.9 3.08 3.08", "91 Zn4 91 0.9 1.75 1.75", "92 Zn4 92 0.8 1.36 0.25", "93 Ga2Zn 93 1.3 1.87 1.87", "94 Ga2Zn 94 1.1 1.84 1.67", "95 InZn2 95 0.5 1.78 1.72", "96 Ga2Zn 126 2.5 1.18 4.06", "97 In2Zn 97 0.6 0.67 0.56", "98 InGaZn 98 0.7 2.08 2.07", "99 GaZn2 113 1.7 1.66 1.69", "100 InZn3 100 0.8 2.57 2.57", "101 InZn3 101 0.7 1.32 1.23", "102 GaZn3 102 1.3 1.88 1.25", "103 InGa2 103 0.9 1.56 0.68", "104 GaZn3 104 0.8 1.50 1.48", "105 InGaZn 147 2.6 1.93 2.33", "106 InGaZn 106 1.3 1.30 1.30", "107 Ga3 147 1.5 1.93 1.62", "108 GaZn2 108 1.4 1.94 1.01", "109 GaZn2 109 1.2 2.22 2.22", "110 InGaZn 110 1.3 1.86 1.86", "111 Ga2Zn 111 1.1 2.53 1.95", "112 GaZn3 112 0.8 0.31 0.00", "113 InGaZn2 113 0.7 1.41 1.38", "114 Ga2Zn 114 1.3 1.13 0.83", "115 Ga3 145 1.5 2.36 2.11", "116 Ga2Zn 116 1.0 2.34 2.34", "117 GaZn3 117 1.1 2.24 1.18", "118 GaZn3 118 1.2 1.99 1.69", "119 Zn4 119 1.0 2.35 2.35", "120 Zn3 120 0.9 1.62 0.79", "121 Zn4 121 0.9 2.18 2.05", "122 GaZn2 122 0.8 1.90 1.59", "123 Zn4 112 1.6 0.00 0.15", "124 GaZn2 124 1.2 1.67 1.67", "125 Ga2Zn 125 1.3 2.47 2.41", "126 GaZn2 126 0.9 1.76 0.98", "127 Ga2Zn 127 1.1 1.90 1.77", "128 InGaZn 128 1.2 1.30 1.30", "129 InZn3 129 0.8 1.04 0.94", "130 InGaZn2 130 1.1 2.62 2.62", "131 InGaZn 131 0.9 1.94 1.94", "132 Ga2Zn 132 1.0 2.94 2.94", "133 InZn3 88 1.5 1.91 2.16", "134 InGaZn 134 0.7 3.17 3.17", "135 GaZn3 135 0.6 2.45 2.16", "136 GaZn3 136 0.7 2.68 2.68", "137 Zn4 137 1.3 2.37 2.11", "138 Ga2Zn 138 1.8 2.17 2.16", "139 GaZn3 139 1.1 2.22 2.10", "140 Ga3 140 0.8 1.75 1.53", "141 GaZn3 141 0.8 1.57 0.86", "142 GaZn3 142 0.8 3.18 2.61", "143 Ga2Zn 143 0.7 2.96 2.71", "144 InGaZn 144 1.0 2.16 1.43", "145 GaZn2 145 0.9 2.13 2.13", "146 GaZn2 146 0.9 2.19 2.13", "147 GaZn2 147 0.8 2.10 1.70", "148 InGaZn 148 1.1 1.44 1.44", "149 InZn2 149 0.4 2.49 2.28", "150 InGaZn 150 0.6 2.44 2.44", "151 InGaZn2 151 1.4 1.91 1.91", "152 InZn3 152 0.9 1.30 1.30", "153 GaZn3 153 0.9 1.65 1.61"], "after_a_plain_relaxation": {"mean_eV": 1.86, "standard_deviation_eV": 0.64, "mean_by_metals_eV": {"InZn3": "1.63 at 5 sites", "Zn4": "1.67 at 7 sites", "GaZn3": "1.81 at 15 sites", "InGaZn": "1.91 at 12 sites", "InZn2": "1.96 at 3 sites", "GaZn2": "1.99 at 12 sites", "Ga3": "2.01 at 3 sites", "Ga2Zn": "2.18 at 14 sites", "InGaZn2": "2.21 at 5 sites"}}}, "cell's_gap_eV": {"r²SCAN": 1.67, "HSE06": 2.87, "DD-PBE0": 3.94, "HISS": 3.77, "HSE06, relaxed": 2.91}, "lowest_at_charge_+2": [{"site": "O 112 (GaZn3)", "its_metals_in_the_perfect_film_(and_how_many_O_each_has)": "Zn at 1.92 Å (4 O), Ga at 1.94 Å (5 O), Zn at 1.96 Å (4 O), Zn at 2.09 Å (4 O)", "film's_change": {"furthest_move": "In by 2.28 Å", "move_over_0.5_Å": "2 In, 11 Zn, 9 O and 1 Ga", "bonds_broken": "4 In–O, 1 Ga–O and 10 Zn–O", "bonds_made": "4 In–O, 1 Ga–O and 11 Zn–O"}, "atoms_within_3.5_Å_xyz": "O 1.13 -1.10 0.18; Zn 0.12 -0.77 -1.50; Zn 1.35 0.66 1.02; Ga -1.15 1.88 -0.62; O 0.66 2.18 -0.35; O -1.85 1.10 0.99; O -1.19 0.61 -1.96; Zn -0.07 -2.70 0.69; Ga -2.42 -0.69 1.40; O -0.54 -2.66 -1.38; O -1.47 -2.17 1.87; O 0.72 2.05 2.44; O 2.74 1.08 -1.74", "formation_energy_eV": {"r²SCAN": 2.47, "HSE06": 2.88, "DD-PBE0": 3.86, "HISS": 3.93, "HSE06, relaxed": 2.92}}, {"site": "O 112 (GaZn3)", "its_metals_in_the_perfect_film_(and_how_many_O_each_has)": "Zn at 1.92 Å (4 O), Ga at 1.94 Å (5 O), Zn at 1.96 Å (4 O), Zn at 2.09 Å (4 O)", "film's_change": {"furthest_move": "O by 1.26 Å", "move_over_0.5_Å": "3 O, 2 Zn and 1 In", "bonds_broken": "1 In–O and 4 Zn–O", "bonds_made": "1 In–O and 5 Zn–O"}, "atoms_within_3.5_Å_xyz": "O 1.06 -1.15 0.18; Zn 1.42 0.63 0.93; Zn 0.11 -1.00 -1.57; Ga -1.13 1.76 -0.65; O 0.65 2.14 -0.43; O -1.20 0.45 -1.95; O -1.92 1.08 1.00; Zn -0.12 -2.65 0.95; Ga -2.61 -0.62 1.53; O -0.65 -2.86 -1.04; O 0.77 2.04 2.38; O -1.62 -2.12 1.98; O 2.73 1.01 -1.81", "formation_energy_eV": {"r²SCAN": 2.48, "HSE06": 2.8, "DD-PBE0": 3.74, "HISS": 3.73, "HSE06, relaxed": 2.84}}], "lowest_at_charge_0,_from_202_starts": [{"site": "O 87 (InZn2)", "trapped_electrons": {"of_the_highest_filled_level": "In with 3 O has 26% (and gains 0.83 e), Zn with 3 O has 15% (and gains 0.30 e)", "closest_of_those_metals": "In–Zn at 2.61 Å, against 3.21 in the perfect film"}, "film's_change": {"furthest_move": "Zn by 0.99 Å", "move_over_0.5_Å": "2 Zn, 2 O and 1 In", "bonds_broken": "2 Zn–O", "bonds_made": "2 Zn–O"}, "atoms_within_3.5_Å_xyz": "In -0.93 0.83 -0.45; Zn 0.84 1.25 1.42; O 0.82 -2.31 0.84; Zn 0.24 -2.40 -1.11; O -1.43 0.34 -2.49; O -2.93 0.89 0.32; O 2.30 2.07 0.24; O 2.38 0.08 2.05; O -0.33 2.75 -1.54; Ga 1.64 -1.62 2.37; O 1.11 -1.70 -2.68; O 3.21 -0.51 -1.13", "formation_energy_eV": {"r²SCAN": 2.57, "HSE06": 2.38, "DD-PBE0": 2.44, "HISS": 2.71, "HSE06, relaxed": 2.38}}, {"site": "O 87 (InZn2)", "trapped_electrons": {"of_the_highest_filled_level": "In with 3 O has 27% (and gains 0.82 e), Zn with 3 O has 15% (and gains 0.31 e)", "closest_of_those_metals": "In–Zn at 2.60 Å, against 3.21 in the perfect film"}, "film's_change": {"furthest_move": "Zn by 1.49 Å", "move_over_0.5_Å": "3 Zn, 1 In and 2 O", "bonds_broken": "3 Zn–O", "bonds_made": "4 Zn–O"}, "atoms_within_3.5_Å_xyz": "In -0.92 0.85 -0.42; Zn 0.84 1.22 1.45; O 0.92 -2.28 0.91; O -1.43 0.36 -2.47; O 2.30 2.05 0.24; O -2.94 0.88 0.34; O 2.40 0.08 2.09; O -0.33 2.76 -1.55; Zn -0.15 -2.68 -1.83; Ga 1.73 -1.66 2.44; O 3.20 -0.53 -1.15; Zn 1.71 2.63 -1.52", "formation_energy_eV": {"r²SCAN": 2.64, "HSE06": 2.46, "DD-PBE0": 2.52, "HISS": 2.84, "HSE06, relaxed": 2.46}}], "level_(+2/0)_from_the_conduction_edge_eV": {"r²SCAN": 0.05, "HSE06": -0.21, "DD-PBE0": -0.65, "HISS": -0.51, "HSE06, relaxed": -0.23}, "methods_agree_on_its_sign": false, "notes": ["The defect was undone at 89 minima of charge +2, and the film gained under 0.05 eV at each."], "run_times": ["rough r²SCAN relaxations of a search, in our DFT code, 80 runs (153 to 154 atoms): 37 to 613 s each on 8 vCPUs (AMD EPYC, Intel Xeon).", "relaxations with a learned potential, and not DFT, 2 runs (153 atoms): 36 to 49 s each on one shared H100.", "anneals by molecular dynamics, and relaxations with a learned potential, and not DFT, 2 runs (153 atoms): 126 to 189 s each on one shared H100.", "r²SCAN single points at the search's sites, with the search for lower states, in our DFT code, 6 runs (153 atoms): 70 to 101 s each on one H200.", "rough r²SCAN relaxations of a search, in our DFT code, 26 runs (153 atoms): 24 to 55 s each on one H200.", "r²SCAN relaxation and single point, in our DFT code, 10 runs (153 to 154 atoms): 12 to 24 s each on one H200.", "single points in HSE06, DD-PBE0, HISS, with the search for lower states, in our DFT code, 17 runs (153 to 154 atoms): 34 to 60 s each on one H200.", "HSE06 relaxation and single point, in our DFT code, 10 runs (153 to 154 atoms): 18 to 30 s each on one H200.", "single points in r²SCAN, HSE06, DD-PBE0, HISS, with the search for lower states, in our DFT code (154 atoms): 91 s on one H200.", "single points in HSE06, with the search for lower states, in our DFT code (154 atoms): 38 s on one H200.", "the whole cell's rough r²SCAN force constants, by finite differences, in our DFT code, 14 runs (153 atoms): 97 to 132 s each on one H200.", "r²SCAN saddle search and single point, in our DFT code, 7 runs (153 atoms): 12 to 24 s each on one H200.", "HSE06 saddle search and single point, in our DFT code, 7 runs (153 atoms): 22 to 36 s each on one H200.", "the molecule O₂ in each method, in our DFT code (2 atoms): 270 s on 8 vCPUs (AMD EPYC).", "r²SCAN relaxation and single point, in our DFT code, 3 runs (153 atoms): 167 to 293 s each on 8 vCPUs (AMD EPYC, Intel Xeon).", "single points in HSE06, DD-PBE0, HISS, with the search for lower states, in our DFT code, 4 runs (153 atoms): 39 to 61 s each on one H100.", "HSE06 relaxation and single point, in our DFT code, 3 runs (153 atoms): 22 to 23 s each on one H100.", "r²SCAN saddle search and single point, in our DFT code (153 atoms): 153 s on 8 vCPUs (AMD EPYC).", "HSE06 saddle search and single point, in our DFT code (153 atoms): 27 s on one H100.", "the whole cell's rough r²SCAN force constants, by finite differences, in our DFT code (153 atoms): 135 s on one H100."]}